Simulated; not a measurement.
{"formula": "Co2HfAl", "space_group": "Fm-3m", "property": "surface energy and work function", "of": {"face": "(1 1 0)", "termination": "Co2HfAl, with Co2HfAl at 2.15 Å beneath it as cut"}, "method": {"name": "r²SCAN on a slab", "program": "dft", "known_error": "In our r²SCAN tests on four faces of Fe and Ni, work functions were 0.25 to 1.0 eV too low, and Fe's mean surface energy matched measurement; other magnets' are untested."}, "notes": ["The slab was started in the crystal's magnetic order, and no other was tried at the face.", "The surface stress is rough: in our test on one face of a metal, it went from 0.8 to 1.9 N/m with the mesh and the thickness.", "The moments are sizes, for each element's outermost atoms, however deep those lie. Each is within a sphere whose radius is about 0.4 of its atom's shortest bond, so a change in that bond at the face changes the value by that alone.", "The cut breaks 15.7 Co–Al (2.61 Å), 15.7 Co–Co (3.05 Å), 15.7 Co–Hf (2.61 Å) and 15.7 Hf–Al (3.05 Å) bonds per nm², for the two new faces together.", "The slab is bare and stoichiometric. A learned potential (PET-OMat) chose its cut and starting positions, from which r²SCAN relaxed it. A reconstruction may have been missed, and no other thickness was tried.", "The values leave out spin–orbit coupling.", "The remaining notes are on the crystal's structure and ground state.", "r²SCAN can give a metal moments that are too large, or that the real one lacks, and can choose the wrong order."], "caution": "The crystal's structure or ground state is in some doubt; see the notes after the results.", "structure": {"cell": {"a": 6.029}, "sites": [["Co", "8c", 0.25, 0.25, 0.25], ["Hf", "4a", 0, 0, 0], ["Al", "4b", 0.5, 0.5, 0.5]], "relaxed_in": "r²SCAN", "starting_structure": "a calculated one from the Materials Project", "slab": {"atoms": 24, "thickness_A": 12.9, "surface_cell": {"a": 4.31, "b": 5.91, "gamma": 90.0}}}, "values": {"surface_energy_J_per_m2": 2.37, "work_function_eV": 4.32, "tensile_surface_stress_averaged_over_directions_N_per_m": 2.4, "outer_atoms_move_out_from_slab_middle_A": {"Co": -0.08, "Hf": 0.03, "Al": -0.03}, "moment_within_spheres_of_topmost_atoms_μB": {"Co": 1.35}, "their_moment_within_spheres_in_the_crystal_μB": {"Co": 1.17}}, "ground_state": {"method": "r²SCAN", "program": "dft", "energy_above_hull_meV_per_atom": 0, "magnetic_order": "antiferromagnetic"}, "notes_on_the_results": {"notes": ["The remaining notes are on the crystal's structure and ground state.", "In its magnetic order, a distortion strains the crystal by up to 2.1%, which is averaged out in the structure that is given."]}, "run_times": {"this_property": ["The learned potential PET-OMat, first guess at the structure, which DFT may not use (8 atoms): 8 s on 4 vCPUs (Intel Xeon).", "The learned potential PET-OMat, screening and relaxations of candidate slabs, 3 runs (at most 96 atoms): from 27 s (1 face) to 77 s (8 faces) on 16 vCPUs, summing to 2.3 min.", "r²SCAN relaxation in a fixed cell, 6 runs (spin-polarised, cell with vacuum): from 60 s (24 atoms, 63 k-points, 4 steps) to 3.7 min (48 atoms, 27 k-points, 6 steps) on 16 vCPUs, summing to 9.9 min.", "r²SCAN single point, 8 runs (spin-polarised): from 12 s (8 atoms, 1,859 k-points) to 3.0 min (48 atoms, 52 k-points, cell with vacuum) on 16 vCPUs, summing to 11 min.", "r²SCAN single point, 3 runs (spin-polarised): from 1.7 min (8 atoms, 2,080 k-points) to 3.3 min (8 atoms, 1,976 k-points) on 4 vCPUs (Intel Xeon), summing to 6.8 min.", "Together these used 6.7 vCPU-hours.", "These runs were for 6 cuts of its faces together."]}}